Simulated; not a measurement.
{"formula": "Sn3GeO5", "space_group": "P2_1", "property": "Mössbauer parameters", "of": {"nucleus": "119Sn"}, "method": {"name": "r²SCAN", "program": "dft", "known_error": "In our tests its isomer shifts missed 27 measured ones by 0.12 mm/s on average, and its splittings were typically a quarter off, and too large for tin(II)."}, "notes": ["The parameters are for atoms at rest. Velocities are for the γ ray of 23.87 keV. The splitting has the sign of eQVzz, for the excited level's tabulated quadrupole moment Q of −132 mb (Stone, IAEA, INDC(NDS)-0833, 2021). A site's number counts its element's sites in the structure's order.", "The isomer shift is against CaSnO₃ or SnO₂, from the density at the nucleus by a straight line that is fitted to the measured shifts of 27 sites. How well it ranks similar crystals hasn't been tested.", "Spin–orbit coupling is left out, which can move the gradients at and beside Sn. In our tests it moved some heavy elements' by next to nothing, and Bi's in Bi₂Se₃ by over half.", "Where the asymmetry is near 1, the signs and Vzz's axis say little.", "The remaining notes are on the crystal's structure and ground state.", "The gap in r²SCAN is typically 20 to 30% too narrow, by our tests."], "structure": {"cell": {"a": 5.392, "b": 10.031, "c": 5.498, "beta": 93.49}, "sites": [["Sn", "2a", 0.0002, 0, 0.0042], ["Sn", "2a", 0.0592, 0.7475, 0.5074], ["Sn", "2a", 0.4724, 0.2474, 0.0554], ["Ge", "2a", 0.4535, 0.0237, 0.5594], ["O", "2a", 0.1711, 0.6674, 0.8574], ["O", "2a", 0.2388, 0.5762, 0.3614], ["O", "2a", 0.2818, 0.0888, 0.799], ["O", "2a", 0.3212, 0.094, 0.2869], ["O", "2a", 0.4235, 0.8492, 0.5583]], "relaxed_in": "r²SCAN", "starting_structure": "a calculated one from the Open Quantum Materials Database"}, "values": {"sites": {"Sn1": {"isomer_shift_mm_per_s": 3.01, "quadrupole_splitting_mm_per_s": 2.07, "Vzz_1e21_V_per_m2": -22.0, "asymmetry": 0.94, "Vzz_axis": "along b"}, "Sn2": {"isomer_shift_mm_per_s": 3.15, "quadrupole_splitting_mm_per_s": 2.1, "Vzz_1e21_V_per_m2": -25.2, "asymmetry": 0.12, "Vzz_axis": "at 40° to its shortest bond (to O)"}, "Sn3": {"isomer_shift_mm_per_s": 3.11, "quadrupole_splitting_mm_per_s": 2.05, "Vzz_1e21_V_per_m2": -24.2, "asymmetry": 0.35, "Vzz_axis": "at 39° to its shortest bond (to O)"}}, "mean_isomer_shift_mm_per_s": 3.09}, "ground_state": {"method": "r²SCAN", "program": "dft", "energy_above_hull_meV_per_atom": 90, "magnetic_order": "none"}, "notes_on_the_results": {"notes": ["By Löwdin's projections, Sn1's valence shell holds 1.63 s and 1.48 p electrons, of which the p orbital along the axis of Vzz holds 0.65 electrons, and the two across it 0.41 each on average; Sn2's valence shell holds 1.67 s and 1.42 p electrons, of which the p orbital along the axis of Vzz holds 0.64 electrons, and the two across it 0.39 each on average; Sn3's valence shell holds 1.65 s and 1.43 p electrons, of which the p orbital along the axis of Vzz holds 0.65 electrons, and the two across it 0.39 each on average. These counts move charge from anions to cations, so they compare only between sites with like neighbours, and to about 0.03 electron. In our tests such counts followed large changes of a gradient, but not always those of about 10%. In a few test crystals an s electron was worth about +3.6 mm/s of shift, and a p electron −0.4."]}, "run_times": {"this_property": ["r²SCAN single point with electric field gradients (18 atoms, 144 k-points): 16 s on 16 vCPUs (AMD EPYC).", "r²SCAN single point (18 atoms, 144 k-points): 20 s on 16 vCPUs (AMD EPYC).", "Together these used 9.6 vCPU-minutes."]}}